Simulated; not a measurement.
{"formula": "Ba2La3Si3O12F", "space_group": "P6_3/m", "property": "electronic permittivity and Born charges", "method": {"name": "HSE06 perturbation theory, with the ions held, on the structure from r²SCAN", "program": "dft", "known_error": "In our tests of HSE06 on 19 crystals without moments, the electronic permittivity was typically 2% from the measured one, and at worst 35% too low."}, "notes": ["Those differ slightly, which adds to the error of any difference between the runs, and can by itself fail a check.", "The indices and the reflectance, at normal incidence, hold well below the gap and above the vibrations, and the polarisability is by Clausius and Mossotti's relation. A single permittivity is a mean over directions, and the single index and the reflectance follow from the mean electronic permittivity. The principal indices are listed lowest first, and the birefringence is their spread.", "Tensors have x along a and y in the plane of a and b, and a Born tensor is that of the atom at its site's listed position, with a row for each direction of the field. An element's sites are numbered in the structure's order.", "The structure's stability wasn't tested in HSE06.", "The remaining notes are on the crystal's structure and ground state.", "The gap in r²SCAN is typically 20 to 30% too narrow, by our tests."], "caution": "Some of these results are doubtful; see the notes after them.", "structure": {"cell": {"a": 9.937, "c": 7.395}, "sites": [["Ba", "4f", "1/3", "2/3", 0.0029], ["La", "6h", 0.2566, 0.0071, 0.25], ["Si", "6h", 0.0193, 0.638, 0.25], ["O", "6h", 0.0906, 0.5211, 0.25], ["O", "6h", 0.457, 0.2882, 0.25], ["O", "12i", 0.0866, 0.7555, 0.0752], ["F", "2a", 0, 0, 0.25]], "relaxed_in": "r²SCAN", "starting_structure": "a calculated one from the Open Quantum Materials Database"}, "values": {"electronic_permittivity": 3.14, "refractive_index": 1.77, "principal_refractive_indices": [1.77, 1.775, 1.775], "birefringence": 0.005, "reflectance_below_the_gap": 0.078, "electronic_polarisability_Å3_per_formula_unit": 31.5, "electronic_permittivity_tensor": [[3.15, 0, 0], [0, 3.15, 0], [0, 0, 3.13]], "born_charges_e": [{"site": "Ba", "mean": 2.68, "tensor": [[2.64, -0.03, 0], [0.03, 2.64, 0], [0, 0, 2.77]]}, {"site": "La", "mean": 4.08, "tensor": [[3.71, 0, 0], [0.04, 4.49, 0], [0, 0, 4.03]]}, {"site": "Si", "mean": 3.04, "tensor": [[3.27, 0.1, 0], [-0.09, 3.03, 0], [0, 0, 2.81]]}, {"site": "O1", "mean": -2.11, "tensor": [[-2.16, 0.45, 0], [0.49, -2.7, 0], [0, 0, -1.49]]}, {"site": "O2", "mean": -2.1, "tensor": [[-2.43, 0.22, 0], [0.21, -2.25, 0], [0, 0, -1.62]]}, {"site": "O3", "mean": -2.1, "tensor": [[-1.58, -0.16, -0.18], [-0.14, -2.05, 0.09], [-0.17, 0.12, -2.67]]}, {"site": "F", "mean": -1.47, "tensor": [[-1.85, -0.04, 0], [0.04, -1.85, 0], [0, 0, -0.7]]}]}, "ground_state": {"method": "r²SCAN", "program": "dft", "energy_above_hull_meV_per_atom": 0, "magnetic_order": "none"}, "notes_on_the_results": {"notes": ["The field's k-mesh was a little too coarse. So HSE06's response is corrected by two thirds of the change that r²SCAN shows from that mesh to a converged one, since HSE06's electronic permittivity changed by about that share in our tests. Uncorrected, the mean electronic permittivity is 3.14."]}, "run_times": {"this_property": ["HSE06 single point (42 atoms, 2×2×2 k-mesh): 28 s on 16 vCPUs (AMD EPYC).", "HSE06 DFPT permittivity and Born charges with their ground state (42 atoms, 2×2×2 k-mesh): 18 min on 32 vCPUs (AMD EPYC).", "r²SCAN DFPT permittivity and Born charges with their ground state (42 atoms, 2×2×2 k-mesh): 2.6 min on 16 vCPUs (AMD EPYC).", "r²SCAN DFPT permittivity and Born charges with their ground state (42 atoms, 3×3×3 k-mesh, further k-points of its own for the field's response): 28 s on 16 vCPUs (AMD EPYC).", "Together these used 11 vCPU-hours."]}}